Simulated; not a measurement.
{"formula": "NaBaUO4", "space_group": "I4mm", "property": "Bader charges", "method": {"name": "r²SCAN+U (U = 1 eV on uranium), with Bader's analysis of the density", "program": "our DFT code", "known_error": "In our tests on over 100 crystals, our DFT code's and VASP's mean charges of an element differed by 0.01 e in the median, and by about 0.3 e at most, in perchlorates, where our DFT code's match a calculation with all the electrons."}, "notes": ["A Bader charge is not an oxidation state: in a salt it's usually smaller, and in an alloy it also counts how the atoms share the space.", "Our own script averages the atoms' charges, and gives any maximum of the density on a bond between two like atoms of a non-metal or metalloid to those atoms.", "The values leave out spin–orbit coupling.", "The remaining notes are on the crystal's structure and ground state.", "The ground state's moments on uranium are the spins alone, without the orbital moments that spin–orbit coupling brings. The real moments on uranium, and their order, may be quite different, or they may vanish.", "In our tests on UO₂, CeO₂ and CeF₃, the gap in r²SCAN+U was about 1 to 3 eV too narrow (against the measured gaps in Chen and Kaltsoyannis, J. Phys. Chem. C 126, 11426, 2022; Lukens et al., Chemical Science, 2023; and Itoh et al., Journal of Luminescence, 2009).", "With spin–orbit coupling a gap in r²SCAN+U is usually too narrow, so it needn't be nearer the real one than the gap without.", "r²SCAN+U can choose the wrong magnetic order, or give one to a crystal that really has none."], "values": {"mean_charges_e": {"Na": 0.9, "Ba": 1.57, "U": 2.77, "O": -1.31}, "mean_basin_volumes_Å3": {"Na": 10.9, "Ba": 25.6, "U": 15.2, "O": 18.1}}, "structure": {"cell": {"a": 4.375, "c": 12.947}, "sites": [["Na", "2a", 0, 0, 0], ["Ba", "2a", 0, 0, 0.3053], ["U", "2a", 0, 0, 0.6527], ["O", "2a", 0, 0, 0.4965], ["O", "2a", 0, 0, 0.8153], ["O", "4b", 0, 0.5, 0.1609]], "relaxed_in": "r²SCAN+U (U = 1 eV on uranium)", "starting_structure": "a calculated one from the Alexandria database"}, "ground_state": {"method": "r²SCAN+U", "program": "our DFT code", "energy_above_hull_meV_per_atom": 77, "magnetic_order": "antiferromagnetic"}, "run_times": {"this_property": ["Our DFT code, r²SCAN+U single point with Bader charges (14 atoms, 144 k-points, spin-polarised): 40 s on 16 vCPUs (Intel Xeon)."]}}